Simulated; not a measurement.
{"formula": "BaSn2O3", "space_group": "C2", "property": "refractive index and optical absorption", "method": {"name": "r²SCAN by independent particles, moved to HSE06's gap, without excitons, local fields, phonons or spin–orbit coupling", "program": "dft", "known_error": "In our tests on 54 crystals with direct gaps over 1.2 eV, it missed the refractive index measured below the gap by 3% on average, while Abbe numbers were about a quarter too high, and absorption near the edge was often only half the measured."}, "notes": ["The onsets share the error of HSE06's gap. In our tests on 31 oxides and halides of Zn, Cd, Ga, In, Ge, Sn or Sb, HSE06's gap was nearly always narrower than the measured one, by 0.55 eV on average.", "Coordinates of k are in the reciprocal axes of the conventional cell.", "The remaining notes are on the crystal's structure and ground state.", "The gap in r²SCAN is typically 20 to 30% too narrow, by our tests."], "caution": "The crystal's structure or ground state is in some doubt; see the notes after the results.", "values": {"refractive_index_at_long_wavelengths": 2.22, "electronic_permittivity": 4.92, "refractive_index_at_589_nm": 2.42, "refractive_index_at_589_nm_by_polarisation": {"along b": 2.37, "at 21° from c": 2.41, "at 23° from a": 2.49}, "birefringence_at_long_wavelengths": 0.047, "birefringence_at_589_nm": 0.126, "abbe_number": null, "onset_of_direct_absorption_at_1_per_μm_eV": 2.66, "onset_above_band_gap_eV": 0.22, "onset_of_direct_absorption_at_10_per_μm_eV": 2.85, "direct_absorption_at_589_nm_per_μm": 0, "efficiency_of_an_ideal_solar_cell_0.5_μm_thick_by_direct_absorption_percent": 8.5}, "structure": {"cell": {"a": 10.731, "b": 5.851, "c": 8.148, "beta": 92.01}, "sites": [["Ba", "2a", 0, 0, 0], ["Ba", "2b", 0, -0.0066, 0.5], ["Sn", "4c", 0.1772, 0.5013, 0.7225], ["Sn", "4c", 0.1781, 0.4699, 0.1982], ["O", "4c", 0.1396, 0.8496, 0.7587], ["O", "4c", 0.1401, 0.1289, 0.2627], ["O", "4c", 0.163, 0.3767, 0.9549]], "relaxed_in": "r²SCAN", "starting_structure": "a calculated one from the Open Quantum Materials Database"}, "ground_state": {"method": "r²SCAN", "program": "dft", "energy_above_hull_meV_per_atom": 92, "magnetic_order": "none"}, "notes_on_the_results": {"notes": ["Every transition is moved up by 0.42 eV, which makes the least direct gap 2.66 eV, as in HSE06. The band gap in HSE06 is 2.44 eV, and without phonons nothing is absorbed between the two.", "The transition across r²SCAN's least direct gap, at a point near k = (0.6, 0.37, −0.05), is weak: its Kane energy 2|p|²/m is 0.82 eV, as a mean over polarisations. The first transition at that point whose mean Kane energy is 1 eV or more lies 0.87 eV higher.", "Some polarisation reaches 1 per μm at 2.66 eV, and at 2.75 eV all of them do, a spread of 0.09 eV. The first polarisation lies at 27° from a and the last at 25° from c, 90° apart.", "Up to 10 eV, the mean ε₂, smoothed, has peaks of 5.5 at 3.8 eV and 4.2 at 5.4 eV.", "The mean index rises by 0.2811 from 656 to 486 nm, for an Abbe number of 5.1, which doesn't count, since the crystal absorbs at or near those wavelengths.", "Sunlight (AM1.5G) offers 6.9 mA/cm² above the band gap of 2.44 eV, of which a film 500 nm thick on a mirror, with no reflection at its front, absorbs 4.3 by direct transitions. With only the radiative loss of a perfect absorber with that gap, a film's efficiency would be 8.5%.", "The remaining notes are on the crystal's structure and ground state.", "Another structure of this formula, one from OQMD in space group C2/c, lies 8 meV per atom below the crystal."]}, "run_times": {"this_property": ["HSE06 single point with band energies (12 atoms, 36 k-points, bands at 6 k-points): 38 s on 16 vCPUs (AMD EPYC).", "r²SCAN single point with independent-particle optics, 2 runs (12 atoms, 72 k-points): 21 s (1 k-point for the optics, 31 empty bands) and 8.6 min (59 empty bands) on 4 vCPUs (AMD EPYC).", "Together these used 46 vCPU-minutes."]}}